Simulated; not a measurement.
{"formula": "KNaV2O6", "space_group": "C2/c", "property": "electric field gradients and quadrupole couplings", "method": {"name": "r²SCAN", "program": "dft", "known_error": "In our tests on 74 crystals, 83 quadrupole couplings of various elements lay typically 10% from the measured ones, and within 25% four times in five, though small ones can be far off."}, "notes": ["The gradients are for atoms at rest. Vzz is the tensor's principal value of largest size. A coupling is the size of eQVzz/h, for the isotope's tabulated quadrupole moment Q (Stone, IAEA, INDC(NDS)-0833, 2021). A site's number counts its element's sites in the structure's order.", "The remaining notes are on the crystal's structure and ground state.", "In a chromate or an alkali metal's vanadate, the gap in r²SCAN can be too wide, as four were by 15 to 23% in our tests."], "caution": "Some of these results are doubtful; see the notes after them.", "values": {"sites": {"K": {"Vzz_1e21_V_per_m2": -1.38, "asymmetry": 0.9, "isotope": "39K", "quadrupole_coupling_size_MHz": 2.01, "highest_NQR_line_MHz": 1.13}, "Na": {"Vzz_1e21_V_per_m2": 0.36, "asymmetry": 0.53, "Vzz_axis": "at 63° to its shortest bond (to O)", "isotope": "23Na", "quadrupole_coupling_size_MHz": 0.893, "highest_NQR_line_MHz": 0.467}, "V": {"Vzz_1e21_V_per_m2": -4.19, "asymmetry": 0.58, "isotope": "51V", "quadrupole_coupling_size_MHz": 5.27, "highest_NQR_line_MHz": 1.09}, "O1": {"Vzz_1e21_V_per_m2": -3.25, "asymmetry": 0.25, "isotope": "17O", "quadrupole_coupling_size_MHz": 2.01, "highest_NQR_line_MHz": 0.597}, "O2": {"Vzz_1e21_V_per_m2": 3.59, "asymmetry": 0.3, "isotope": "17O", "quadrupole_coupling_size_MHz": 2.22, "highest_NQR_line_MHz": 0.655}, "O3": {"Vzz_1e21_V_per_m2": -2.78, "asymmetry": 0.36, "isotope": "17O", "quadrupole_coupling_size_MHz": 1.72, "highest_NQR_line_MHz": 0.504}}}, "structure": {"cell": {"a": 10.572, "b": 10.009, "c": 5.797, "beta": 104.45}, "sites": [["K", "4e", 0, 0.1962, 0.25], ["Na", "4e", 0, 0.5945, 0.25], ["V", "8f", 0.214, 0.0857, 0.7788], ["O", "8f", 0.1254, 0.4137, 0.1497], ["O", "8f", 0.153, 0.0148, 0.0161], ["O", "8f", 0.1562, 0.2367, 0.7154]], "relaxed_in": "r²SCAN", "starting_structure": "a measured one from the Crystallography Open Database"}, "ground_state": {"method": "r²SCAN", "program": "dft", "energy_above_hull_meV_per_atom": 0, "magnetic_order": "none"}, "notes_on_the_results": {"notes": ["Where the asymmetry is near 1, Vzz's sign and axis say little."]}, "run_times": {"this_property": ["r²SCAN single point with electric field gradients (20 atoms, 144 k-points): 10 s on 16 vCPUs (AMD EPYC)."]}}